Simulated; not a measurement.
{"property": "how strain changes a point defect's energies", "host": "fcc Cu", "formula": "Cu", "defect": "In on a site of Cu", "symbol": "In_Cu", "method": "Plane-wave PAW DFT, in a supercell of 108 sites with 6×6×6 k-points, Methfessel–Paxton smearing of 0.2 eV and the defect's own symmetry, at 0 K and without vibrations, dispersion or spin–orbit coupling. It started on that site and was rattled and relaxed, and no other site was searched. PBEsol relaxed the atoms to 0.005 eV/Å without strain, and to 0.01 at each strain of the series. r²SCAN and RPBE each moved the atoms again, without strain. Each method has its own lattice and elastic constants, and its cutoff's middle is 390 eV in PBEsol, 450 eV in r²SCAN and 390 eV in RPBE. Each relaxed cell was searched for lower electronic states of that symmetry. A strained one starts from the unstrained structure and magnetic order, so another form may come lower under strain. Dipoles come from the stress less the perfect supercell's, averaged over the defect's own symmetry.", "known_error": "On about 4×4×4 k-points the main method (PBEsol, or RPBE in Fe, Co and Ni) missed 63 measured volumes of solutes and vacancies in elemental metals by just over 25% of their mean size on average, with every clear sign right, which narrowly fails a mark that was set beforehand. It was worst in iron and for both vacancies that were checked, whose contractions came out about twice the measured ones. No compound was checked. The series' departures from straight lines depend on the k-mesh, and are unsure.", "definitions": "Strain and stress are positive in tension. The conventional cell's a lies along x and its b in the plane of x and y, and tensors are listed as xx, yy, zz, yz, xz and xy. The elastic dipole is minus the formation energy's slope in the strain, with the atoms' chemical potentials fixed. The relaxation volume is that energy's slope in the pressure, where 1 Å³ is 6.24 meV/GPa. It's the crystal's change of volume at a fixed number of sites. An atom's listed neighbours are only its nearest, and may leave out bonds that are over about a tenth longer. Under biaxial strain the crystal is a film on the named plane with a free face, and under uniaxial stress a bar along the named direction with free sides, both by linear elasticity.", "notes": [], "host_crystal": {"space_group": "Fm-3m", "a_b_c_Å": {"PBEsol": [3.563, 3.563, 3.563], "r²SCAN": [3.576, 3.576, 3.576], "RPBE": [3.673, 3.673, 3.673]}, "volume_per_atom_Å3": {"PBEsol": 11.31, "r²SCAN": 11.43, "RPBE": 12.39}, "bulk_modulus_GPa": {"PBEsol": 168, "r²SCAN": 163, "RPBE": 124}, "elastic_constants_in_PBEsol_GPa": {"C11": 210, "C12": 148, "C44": 93}}, "structure_in_PBEsol": {"point_group_within_0.04_Å": "m-3m", "in_words": "One In has 12 Cu at 2.60 Å, and lies on a site of Cu, which in the perfect crystal has 12 neighbours at a mean 2.52 Å.", "nearest_atoms_Å": ["In 0.00 0.00 0.00", "Cu 1.84 1.84 0.00", "Cu 1.84 0.00 1.84", "Cu 1.84 0.00 -1.84", "Cu -1.84 1.84 0.00", "Cu -1.84 -1.84 0.00", "Cu 0.00 -1.84 -1.84", "Cu -1.84 0.00 1.84", "Cu 0.00 1.84 1.84", "Cu 0.00 -1.84 1.84", "Cu 1.84 -1.84 0.00", "Cu -1.84 0.00 -1.84", "Cu 0.00 1.84 -1.84"]}, "Bader_charges_and_volumes_in_PBEsol": "In +0.41 e and 14.5 Å³", "elastic_dipole_eV": {"PBEsol": [9.9, 9.9, 9.9, 0.0, 0.0, 0.0], "r²SCAN": [10.0, 10.0, 10.0, 0.0, 0.0, 0.0], "RPBE": [8.2, 8.2, 8.2, 0.0, 0.0, 0.0]}, "relaxation_volume_Å3": {"PBEsol": 9.4, "r²SCAN": 9.9, "RPBE": 10.6}, "slopes_of_the_formation_energy": {"meV_per_%_of_biaxial_strain": {"(1 1 1)": {"PBEsol": -127, "r²SCAN": -129, "RPBE": -108}}, "meV_per_%_of_strain_under_uniaxial_stress": {"[1 0 0]": {"PBEsol": -17, "r²SCAN": -17, "RPBE": -15}}}, "agreement_of_the_methods": "Each of the defect's volumes and slopes has 3 methods. Of the 3 that aren't close to zero, they agree on every sign, and their range is a median 11% of the largest size.", "series_in_PBEsol": {"hydrostatic_pressure": {"volume_change_%": [-1.5, 0.0, 1.5], "pressure_GPa": [2.62, 0.0, -2.42], "defect": {"change_in_formation_energy_meV": [152, 0, -146], "mean_distance_from_In_to_its_12_nearest_Cu_Å": [2.591, 2.604, 2.617]}}, "biaxial_strain_on_(1 1 1)": {"strain_%": [-2.0, -1.0, 0.0, 1.0, 2.0], "stress_GPa": [-7.39, -3.45, 0.0, 3.0, 5.59], "volume_change_per_unit_strain": 1.28, "defect": {"change_in_formation_energy_meV": [257, 127, 0, -127, -253], "mean_distance_from_In_to_its_12_nearest_Cu_Å": [2.58, 2.592, 2.604, 2.616, 2.629]}}, "uniaxial_stress_along_[1 0 0]": {"strain_%": [-1.0, 0.0, 1.0], "stress_GPa": [-0.84, 0.0, 0.92], "volume_change_per_unit_strain": 0.17, "defect": {"change_in_formation_energy_meV": [15, 0, -20], "mean_distance_from_In_to_its_12_nearest_Cu_Å": [2.602, 2.604, 2.605]}}}, "run_times": ["PBEsol relaxation, in the DFT code (108 atoms): 44 s on 16 vCPUs (AMD EPYC).", "PBEsol relaxation and search for lower states of the perfect supercell, in the DFT code (108 atoms): 97 s on 16 vCPUs (AMD EPYC).", "PBEsol relaxation and search for lower states, in the DFT code (108 atoms): 126 s on 16 vCPUs (AMD EPYC).", "PBEsol relaxations and searches for lower states under strain of the perfect supercell, in the DFT code, 3 runs (108 atoms): 188 to 778 s each on 16 vCPUs (AMD EPYC).", "PBEsol relaxations and searches for lower states under strain, in the DFT code, 3 runs (108 atoms): 417 to 1,218 s each on 16 vCPUs (AMD EPYC).", "r²SCAN relaxation and search for lower states of the perfect supercell, in the DFT code (108 atoms): 186 s on 16 vCPUs (AMD EPYC).", "r²SCAN relaxation and search for lower states, in the DFT code (108 atoms): 278 s on 16 vCPUs (AMD EPYC).", "RPBE relaxation and search for lower states of the perfect supercell, in the DFT code (108 atoms): 114 s on 16 vCPUs (AMD EPYC).", "RPBE relaxation and search for lower states, in the DFT code (108 atoms): 188 s on 16 vCPUs (AMD EPYC)."]}